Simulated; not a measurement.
{"material": "amorphous Zn₅₇Sn₁₉Ga₁₂In₁₂ oxide", "family": "amorphous oxide semiconductors", "design": {"base": "Zn", "second": "In", "second_percent": 12, "third": "Ga", "third_percent": 12, "fourth": "Sn", "fourth_percent": 19}, "nominal_atomic_percent": {"Ga": 5.19, "In": 5.19, "O": 56.71, "Sn": 8.23, "Zn": 24.68}, "method": "One cell of this glass, which learned potentials quenched from the melt and DFT then relaxed. One cell's values scatter about the glass's. Springs kept the hot anions from pairing. So fast a quench leaves more disorder than a real glass has, and the composition may really crystallise or unmix. VASP then calculated the cells in r²SCAN+rVV10 at one k-point, without spin. A cell counts as relaxed if no force is over 0.15 eV/Å. A learned potential proposes how the ions follow a strain or a field, and directions in which it slides are pinned. That can leave one cell's modulus a fifth too high. The moduli are Voigt's averages, an upper bound. Neighbours are counted within 1.32 times the cation's usual distance to its three nearest anions, and their means are over the cations. The mean bond length averages each kind of bond's median. The formation energy is from the elements' crystals and molecules, whose runs had their own cutoff and k-meshes, with no correction. The electrons' responses are plain r²SCAN's. ε∞ is from our DFT code, by perturbation theory on a 3×3×3 mesh, with the cells as VASP had relaxed them. The ions' part of κ is VASP's, with Born charges from a finite field at one k-point. The spectrum is VASP's, of independent electrons on a 3×3×3 mesh, with the empty bands raised by HSE06's shift. Tauc's line is fitted where α is 30,000 to 200,000 per cm, and no gap is given where it ends well below the cells' lowest transitions. The index is at 633 nm, from our DFT code's ε∞, with that spectrum's dispersion.", "check_against_measurements": {"summary": "Against measurements on dense films and bulk glasses of oxides and oxynitrides, this method's mean error, and its root-mean-square error in a change, were: density 1% low and 5% (45 cases); Young's modulus 18% low and 21% (29 cases); index 1% high and 3% (34 cases); dielectric constant κ 3% low and 37% (76 cases); Tauc gap 13% low and 23% (31 cases, and 1 with no value). Over amorphous materials of all sorts, they were 1% high and 2% for 50 bond lengths, and 1% high and 13% for 53 coordination numbers. No formation energy or thermal conductivity was compared. Those cases had ε∞ from VASP's finite field at one k-point, so the index and κ with our DFT code's ε∞ haven't been compared with measurements.", "properties": {"density": {"bar": "met", "least_change_taken_as_resolved": "12%"}, "Young's modulus": {"bar": "missed, with an error in a change of 21% (23% among films), against a bar of 11% and 64% for predicting no change", "least_change_taken_as_resolved": "26%"}, "refractive index": {"bar": "missed, with an error in a change of 4.1% among films, against a bar of 3.5% and 19% for predicting no change", "least_change_taken_as_resolved": "7%"}, "dielectric constant κ": {"bar": "missed, with an error in a change of 37% (45% among films), against a bar of 15% and 90% for predicting no change", "least_change_taken_as_resolved": "57%"}, "mean bond length": {"bar": "missed, with an error in a change of 2.7% among films, against a bar of 2% and 22% for predicting no change", "least_change_taken_as_resolved": "4%"}, "mean coordination number": {"bar": "missed, with an error in a change of 13% (15% among films), against a bar of 10% and 69% for predicting no change", "least_change_taken_as_resolved": "17%"}}}, "atoms_in_the_cell": {"Ga": 5, "In": 5, "O": 55, "Sn": 8, "Zn": 24}, "density_g_per_cm3": 6.018, "youngs_modulus_gpa": 114.615, "mean_coordination": 4.762, "mean_bond_length_angstrom": 2.015, "formation_energy_ev_per_atom": -1.709, "static_dielectric_constant": 14.109, "refractive_index": 2.108, "bulk_modulus_gpa": 110.973, "shear_modulus_gpa": 43.158, "electronic_dielectric_constant": 4.206, "hse06_gap_between_levels_at_gamma_ev": 2.347, "failures": [], "structure_from_the_learned_potential": {"cubic_cell_side_angstrom": 10.634, "positions_angstrom": {"Ga": [[0.839, 1.109, 7.133], [10.35, 8.831, 4.6], [8.587, 8.106, 10.027], [7.35, 9.702, 3.636], [3.965, 8.216, 9.396]], "In": [[3.128, 5.89, 6.98], [3.352, 7.863, 3.478], [8.785, 1.871, 9.269], [1.832, 3.813, 9.384], [10.348, 7.047, 7.629]], "O": [[7.048, 3.155, 5.089], [5.059, 7.176, 2.51], [8.753, 3.552, 10.604], [4.767, 1.005, 7.616], [4.077, 6.61, 5.117], [10.617, 6.017, 1.023], [6.364, 9.229, 7.216], [0.999, 3.308, 0.65], [4.129, 9.283, 5.29], [6.072, 4.755, 0.843], [6.8, 1.472, 10.103], [7.804, 0.752, 7.605], [5.119, 4.093, 3.588], [2.259, 0.783, 10.513], [9.231, 9.897, 3.559], [7.29, 2.342, 2.367], [1.437, 6.993, 6.465], [2.098, 6.12, 3.217], [3.988, 7.806, 7.575], [1.529, 9.079, 4.601], [2.275, 3.418, 3.069], [6.468, 6.088, 6.333], [8.483, 6.436, 9.089], [8.538, 3.428, 7.739], [3.559, 3.444, 10.625], [1.841, 1.234, 5.502], [3.811, 4.174, 6.05], [9.747, 8.76, 6.357], [8.098, 7.616, 1.058], [2.234, 8.322, 9.962], [0.26, 4.982, 8.568], [4.46, 1.532, 1.912], [9.973, 7.103, 4.002], [2.109, 2.359, 7.915], [0.939, 4.271, 5.444], [10.105, 1.996, 5.973], [5.887, 4.448, 8.549], [7.558, 9.574, 9.78], [9.084, 5.754, 6.489], [1.877, 10.189, 7.835], [4.651, 9.933, 9.892], [5.139, 7.092, 10.226], [7.05, 8.234, 4.739], [6.485, 9.802, 1.973], [0.306, 9.245, 0.904], [1.203, 1.136, 2.782], [10.23, 8.396, 9.199], [7.823, 5.548, 3.292], [9.396, 0.908, 0.717], [10.077, 3.475, 3.099], [4.208, 1.508, 4.723], [3.08, 5.488, 9.011], [10.473, 0.805, 8.713], [6.716, 0.509, 4.596], [3.234, 9.623, 2.452]], "Sn": [[6.193, 0.044, 8.74], [2.599, 2.17, 1.401], [5.43, 7.875, 6.001], [5.689, 2.101, 3.535], [0.786, 2.552, 4.334], [7.548, 5.189, 7.819], [4.762, 5.072, 10.065], [0.911, 9.972, 9.749]], "Zn": [[5.2, 0.194, 5.836], [10.419, 10.567, 2.131], [1.063, 7.509, 0.594], [8.104, 2.041, 6.188], [9.852, 2.656, 1.34], [2.668, 0.086, 3.972], [3.403, 2.339, 6.348], [7.646, 0.164, 0.831], [1.057, 4.779, 2.123], [5.979, 5.537, 2.611], [8.228, 9.646, 6.855], [3.348, 4.753, 4.061], [6.178, 7.865, 1.155], [3.27, 0.846, 8.849], [8.197, 3.685, 3.558], [0.818, 6.085, 4.74], [8.179, 6.594, 4.928], [9.688, 5.145, 10.141], [10.253, 4.05, 6.857], [4.571, 10.283, 1.3], [9.143, 6.601, 2.266], [2.4, 8.892, 6.421], [5.659, 4.471, 5.509], [6.864, 3.082, 0.601]]}}, "structure_relaxed_by_dft": {"cubic_cell_side_angstrom": 10.604, "positions_angstrom": {"Ga": [[0.843, 1.093, 7.119], [10.336, 8.812, 4.587], [8.553, 8.083, 10.01], [7.332, 9.686, 3.641], [3.942, 8.185, 9.361]], "In": [[3.101, 5.856, 6.957], [3.322, 7.86, 3.456], [8.758, 1.862, 9.228], [1.822, 3.815, 9.367], [10.325, 7.019, 7.62]], "O": [[7.025, 3.161, 5.073], [4.996, 7.15, 2.457], [8.726, 3.529, 10.57], [4.758, 1.018, 7.59], [4.051, 6.585, 5.08], [10.58, 5.989, 1.016], [6.348, 9.181, 7.214], [0.991, 3.29, 0.648], [4.133, 9.263, 5.255], [6.077, 4.755, 0.829], [6.772, 1.47, 10.071], [7.793, 0.728, 7.582], [5.102, 4.084, 3.556], [2.251, 0.772, 10.505], [9.21, 9.9, 3.572], [7.298, 2.316, 2.355], [1.428, 6.968, 6.442], [2.07, 6.129, 3.167], [3.958, 7.78, 7.535], [1.548, 9.055, 4.579], [2.278, 3.412, 3.069], [6.436, 6.082, 6.328], [8.438, 6.419, 9.064], [8.513, 3.398, 7.707], [3.554, 3.447, 0.004], [1.859, 1.226, 5.499], [3.81, 4.157, 6.039], [9.742, 8.73, 6.347], [8.074, 7.618, 1.086], [2.218, 8.278, 9.954], [0.258, 4.979, 8.536], [4.468, 1.538, 1.889], [9.945, 7.087, 3.987], [2.106, 2.358, 7.909], [0.953, 4.258, 5.435], [10.074, 1.968, 5.933], [5.869, 4.414, 8.523], [7.491, 9.54, 9.795], [9.063, 5.731, 6.469], [1.887, 10.149, 7.831], [4.613, 9.915, 9.843], [5.149, 7.073, 10.17], [7.024, 8.205, 4.725], [6.441, 9.795, 1.991], [0.294, 9.197, 0.923], [1.2, 1.134, 2.781], [10.177, 8.405, 9.152], [7.795, 5.535, 3.289], [9.376, 0.89, 0.69], [10.063, 3.474, 3.092], [4.2, 1.499, 4.688], [3.07, 5.489, 8.995], [10.449, 0.802, 8.698], [6.734, 0.535, 4.624], [3.207, 9.608, 2.418]], "Sn": [[6.175, 0.041, 8.713], [2.598, 2.167, 1.404], [5.408, 7.85, 5.985], [5.684, 2.104, 3.516], [0.795, 2.537, 4.327], [7.527, 5.157, 7.789], [4.754, 5.058, 10.034], [0.901, 9.934, 9.741]], "Zn": [[5.194, 0.201, 5.822], [10.391, 10.539, 2.134], [1.088, 7.474, 0.66], [8.069, 1.984, 6.129], [9.816, 2.634, 1.345], [2.692, 0.099, 3.964], [3.417, 2.326, 6.345], [7.615, 0.181, 0.858], [1.047, 4.755, 2.113], [5.965, 5.541, 2.596], [8.208, 9.593, 6.834], [3.341, 4.768, 4.037], [6.153, 7.868, 1.141], [3.262, 0.845, 8.834], [8.194, 3.679, 3.555], [0.815, 6.065, 4.719], [8.16, 6.575, 4.921], [9.643, 5.127, 10.116], [10.219, 4.018, 6.83], [4.538, 10.261, 1.262], [9.12, 6.58, 2.263], [2.396, 8.863, 6.411], [5.644, 4.479, 5.474], [6.835, 3.069, 0.594]]}}, "run_times": ["r²SCAN response to a field in our DFT code, 4 runs (97 atoms): 25 to 33 s each on one H100."]}